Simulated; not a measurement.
{"fragment": "CO", "formula": "CO", "face": "C54-TiSi₂(111)", "about": "Part of a network of reactions for the thermal atomic layer deposition of TiSi2 on itself. The slab was cut from the crystal at rev-vdW-DF2's lattice (a = 4.805, b = 8.267, c = 8.541 Å), and is 6.9 Å thick, with its lowest 42% of atoms held and Si outermost. In rev-vdW-DF2 it had the lowest surface energy of 26 endings of 9 low-index faces that aren't polar, each in its smallest cell, at chemical potentials midway between those of the film's equilibria with its two neighbouring solids. In rev-vdW-DF2's tests of this slab with Cl, CO and an adatom, a finer k-mesh than the energies' moved an energy of adsorption by up to 0.01 eV (1.1%), a wider cell (where the site was the same) by 0.006 eV (0.5%), and more held layers by 0.04 eV (3.5%), where the percentages are of those energies' mean size. The film is taken to be this form of the crystal, though it may grow in another, or be amorphous.", "method": "Plane-wave PAW DFT. rev-vdW-DF2 made the structures and vibrations, from starts that learned potentials proposed, and r²SCAN+rVV10, optB88-vdW and RPBE are single points on those structures. optB88-vdW is close kin to rev-vdW-DF2, so their agreement shows little, and RPBE has no dispersion, so it binds large fragments too weakly. A star marks what is adsorbed. Each fragment is alone in its cell on a clean face, where a film that grows is crowded and rough. Energies are electronic, with no zero-point energy unless they say so. The slab is Ti24Si48, with its lowest 30 atoms held, in a cell of 1.36 nm² by 22.5 Å, with a dipole correction. Its k-mesh is 2×2 shifted for structures and 3×3 for energies, which are extrapolated from a Gaussian smearing of 0.2 eV. Each energy had a search for lower electronic states. rev-vdW-DF2's also tested for a magnet, and the other methods have spin only where it found one. Free molecules and solids were relaxed in rev-vdW-DF2 too, in cells and meshes of their own, and each method has one cutoff for them and the slab. Atoms count as bonded within 1.22 times the sum of their covalent radii plus 0.1 Å, and hollows of different stacking aren't told apart. Wavenumbers are with the slab held still, so by the reduced mass the stretch of a bond to one of its atoms is too low, by up to about half where that atom is much the lighter.", "search": "The learned potential PET-MAD relaxed 40 starts, which were made by docking it at random sites. It then tried 16 changes to the lowest. Another learned potential relaxed 48 more starts. DFT relaxed 2 of the proposed structures.", "known_errors": ["Against 9 binding energies of H, O and small molecules on Ru, Rh and Ir, derived from measurements, the mean absolute error was 0.33 eV (29% of the mean size) in rev-vdW-DF2, 0.49 (43%) in r²SCAN+rVV10, 0.33 (29%) in optB88-vdW and 0.29 (25%) in RPBE. In rev-vdW-DF2, all of them were too strong. RPBE's error is mostly that of NH₃ and two alkanes, which it binds too weakly or not at all. In rev-vdW-DF2, 7 differences between them of over 0.2 eV (0.61 on average) were 25% off, and 100% had the right sign. So rev-vdW-DF2 missed our pass mark (0.2 eV and 25%, with differences under 50% off and 85% right in sign). Trends between faces are barely tested. No measured case had a halogen, a precursor or a large ligand, or was on Mo or a compound.", "A random 75 early fragments were searched again, about three times as hard and from another seed. In rev-vdW-DF2 that found a state over 0.1 eV lower (3% of a mean formation energy) in 6 of them, by at most 0.8 eV. The larger ones among them had had about 50 to 65 starts on PET-MAD, where later ones have 112."], "adsorption_energy_eV": {"reaction": "CO(g) → CO*", "rev-vdW-DF2": -1.33, "r²SCAN+rVV10": -1.37, "optB88-vdW": -1.28, "RPBE": -0.9, "range": "0.47 eV, 39% of their mean size (0.09 eV without RPBE)", "signs": "agree"}, "formation_energy_eV": {"reaction": "CH4(g) + H2O(g) → CO* + 3 H2(g)", "rev-vdW-DF2": 1.42, "r²SCAN+rVV10": 1.7, "optB88-vdW": 1.35, "RPBE": 1.82, "range": "0.47 eV, 30% of their mean size (0.35 eV without RPBE)", "signs": "agree"}, "desorption": {"about": "Whole, by detailed balance with an ideal gas, assuming that every collision sticks with no barrier, on 15 sites a nm². It may react sooner. The adsorbate's atoms vibrate harmonically on a rigid slab, with imaginary modes and those under 50 cm⁻¹ raised to that, which understates the entropy of what is loosely bound.", "°C": [200, 300, 400], "rev-vdW-DF2_zero_point_change_on_adsorbing_eV": 0.07, "free_energy_of_adsorption_at_10_Pa_eV": {"rev-vdW-DF2": [-0.17, 0.06, 0.28], "r²SCAN+rVV10": [-0.22, 0.01, 0.24], "optB88-vdW": [-0.13, 0.1, 0.33], "RPBE": [0.26, 0.49, 0.72]}, "log10_rate_constant_per_s": {"rev-vdW-DF2": [2.3, 4.6, 6.2], "r²SCAN+rVV10": [1.9, 4.3, 5.9], "optB88-vdW": [2.8, 5.0, 6.6], "RPBE": [6.9, 8.4, 9.5], "range": [5.0, 4.1, 3.6], "range_without_RPBE": [0.9, 0.7, 0.7]}}, "in_rev-vdW-DF2": {"bonded": "C to 1 Ti", "bonds_to_the_slab_Å": {"C1–Ti(s)": [2.06]}, "own_bonds_Å": {"C1–O2": 1.16}, "bader_charge_e": -0.44, "bader_charges_e": {"C1": 0.67, "O2": -1.12}, "work_function_eV": {"clean": 4.68, "with_it": 4.83}, "d_band_centre_of_the_bonded_atoms_when_clean_eV": 1.13, "largest_move_of_a_slab_atom_Å": 0.12, "wavenumbers_cm-1": "70 73 333 410 418 1894", "poses_and_their_eV_above_it_on_the_structures_mesh": [["C to 1 Ti", 0.0], ["C to 1 Ti", 0.74]], "structure_Å": "C1 0.00 0.00 1.05; O2 0.26 -0.19 2.17; Ti(s) -0.49 0.40 -0.92"}, "run_times": ["a search for a fragment's poses with the learned potential PET-MAD (74 atoms): 161 s on 16 vCPUs (Intel Xeon).", "relaxations with a learned potential, and not DFT (74 atoms): 11 s on one shared H100.", "rev-vdW-DF2 relaxation of a slab, 3 runs (72 to 74 atoms): 25 to 79 s each on 16 vCPUs (AMD EPYC, Intel Xeon).", "rev-vdW-DF2 single point on a slab, with a search for lower electronic states, 3 runs (72 to 74 atoms): 15 to 251 s each on 16 vCPUs (AMD EPYC).", "r²SCAN+rVV10 single point on a slab, with a search for lower electronic states, 2 runs (72 to 74 atoms): 68 to 280 s each on 16 vCPUs (AMD EPYC, Intel Xeon).", "optB88-vdW single point on a slab, with a search for lower electronic states, 2 runs (72 to 74 atoms): 23 to 160 s each on 16 vCPUs (AMD EPYC, Intel Xeon).", "RPBE single point on a slab, with a search for lower electronic states, 2 runs (72 to 74 atoms): 31 to 36 s each on 16 vCPUs (AMD EPYC, Intel Xeon).", "rev-vdW-DF2 force constants of an adsorbate by finite differences in the DFT code (74 atoms): 428 s on 16 vCPUs (Intel Xeon)."]}